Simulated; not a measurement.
{"formula": "CuGeF6", "space_group": "P-1", "property": "electronic permittivity and Born charges", "method": {"name": "HSE06 perturbation theory, with the ions held, on the structure from r²SCAN, in its magnetic order", "program": "dft", "known_error": "In our tests of HSE06 on 15 magnetic insulators, beside four in which it gave no value or didn't finish, the electronic permittivity was typically 6% from the measured one, and no crystal's mean error was much over 10%, except in two compounds of Eu, whose values were 20 and 51% too high."}, "notes": ["The indices and the reflectance, at normal incidence, hold well below the gap and above the vibrations, and the polarisability is by Clausius and Mossotti's relation. A single permittivity is a mean over directions, and the single index and the reflectance follow from the mean electronic permittivity. The principal indices are listed lowest first, and the birefringence is their spread.", "Tensors have x along a and y in the plane of a and b, and a Born tensor is that of the atom at its site's listed position, with a row for each direction of the field. An element's sites are numbered in the structure's order.", "The structure's stability wasn't tested in HSE06.", "The remaining notes are on the crystal's structure and ground state.", "r²SCAN can choose the wrong magnetic order, or give one to a crystal that really has none."], "caution": "Some of these results are doubtful; see the notes after them.", "structure": {"cell": {"a": 4.829, "b": 4.955, "c": 5.164, "alpha": 63.11, "beta": 89.73, "gamma": 61.68}, "sites": [["Cu", "1a", 0, 0, 0], ["Ge", "1f", 0.5, 0, 0.5], ["F", "2i", 0.1356, 0.1262, 0.256], ["F", "2i", 0.2555, 0.1334, 0.7389], ["F", "2i", 0.4169, 0.4373, 0.2783]], "relaxed_in": "r²SCAN", "starting_structure": "a calculated one, made by putting other elements into a structure from the Materials Project or the Crystallography Open Database and relaxing it with the learned potential PET-OMat"}, "values": {"electronic_permittivity": 2.23, "refractive_index": 1.49, "principal_refractive_indices": [1.467, 1.5, 1.51], "birefringence": 0.043, "reflectance_below_the_gap": 0.039, "electronic_polarisability_Å3_per_formula_unit": 6.48, "electronic_permittivity_tensor": [[2.24, 0.02, -0.02], [0.02, 2.18, 0.05], [-0.02, 0.05, 2.26]], "born_charges_e": [{"site": "Cu", "mean": 2.3, "tensor": [[2.35, 0.27, -0.04], [-0.11, 2.14, 0.16], [-0.08, 0.15, 2.4]]}, {"site": "Ge", "mean": 3.87, "tensor": [[3.96, -0.41, 0.01], [0.3, 3.68, 0.2], [0.09, 0.2, 3.96]]}, {"site": "F1", "mean": -1.05, "tensor": [[-1.24, -0.22, -0.53], [-0.27, -0.79, -0.26], [-0.54, -0.24, -1.1]]}, {"site": "F2", "mean": -1.04, "tensor": [[-1.15, 0.32, 0.49], [0.27, -0.89, -0.31], [0.48, -0.32, -1.09]]}, {"site": "F3", "mean": -0.99, "tensor": [[-0.76, -0.03, 0.05], [-0.1, -1.23, 0.39], [0.05, 0.38, -0.99]]}]}, "ground_state": {"method": "r²SCAN", "program": "dft", "energy_above_hull_meV_per_atom": 0, "magnetic_order": "antiferromagnetic"}, "notes_on_the_results": {"notes": ["Where the gap without exact exchange is narrow or closed, as it is here, HSE06's electronic permittivity can be far off.", "The remaining notes are on the crystal's structure and ground state.", "Without a U, the gap in r²SCAN of a compound with moments on an open d shell can be several times too narrow."]}, "run_times": {"this_property": ["HSE06 single point (16 atoms, 48 k-points, spin-polarised): 31 s on 16 vCPUs (AMD EPYC).", "HSE06 DFPT permittivity and Born charges with their ground state (16 atoms, 48 k-points, further k-points of its own for the field's response, spin-polarised): 5.0 min on 32 vCPUs (AMD EPYC).", "Together these used 2.8 vCPU-hours."]}}